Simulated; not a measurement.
{"formula": "La4N2Se3", "space_group": "C2/m", "property": "band gap", "method": {"name": "HSE06, without phonons or spin–orbit coupling, but for the values that name the coupling", "program": "dft", "known_error": "In our tests on 150 semiconductors to which it gave 1 to 4 eV, HSE06 missed the measured gap by 0.3 eV on average, and was up to about 1 eV too narrow in ionic ones."}, "notes": ["Coordinates of k are in the reciprocal axes of the conventional cell."], "caution": "The crystal's structure or ground state is in some doubt; see the notes after the results.", "structure": {"cell": {"a": 13.732, "b": 4.157, "c": 9.704, "beta": 124.32}, "sites": [["La", "4i", 0.1131, 0, 0.3967], ["La", "4i", 0.3086, 0, 0.8698], ["N", "4i", 0.3084, 0, 0.6423], ["Se", "2a", 0, 0, 0], ["Se", "4i", 0.384, 0, 0.2664]], "relaxed_in": "r²SCAN+rVV10", "starting_structure": "a guess, made by putting other elements into another crystal's structure, and relaxing or resizing it with learned potentials"}, "values": {"band_gap_eV": 1.92, "gap_type": "indirect", "valence_top_at": "Γ", "conduction_bottom_at": "zone-boundary point k = (1, 0, 0)", "least_direct_gap_eV": 2.15, "least_direct_gap_at": "zone-boundary point k = (1, 0, −0.5)", "band_gap_with_spin_orbit_eV": 1.9}, "ground_state": {"method": "r²SCAN+rVV10", "program": "dft", "energy_above_hull_meV_per_atom": 20, "band_gap_eV": 1.45, "magnetic_order": "none"}, "notes_on_the_results": {"notes": ["The gap with spin–orbit coupling is HSE06's, less the 0.02 eV that the coupling takes from the gap in r²SCAN on this structure.", "The remaining notes are on the crystal's structure and ground state.", "The crystal lies 20 meV per atom above another structure of this formula, one built by analogy with a form of Ce₄N₂Se₃, in space group Pnma.", "Another structure of this formula, one from the Materials Project in space group C2/c, lies 18 meV per atom below the crystal."]}, "run_times": {"this_property": ["HSE06 single point with band energies (9 atoms, 81 k-points, bands at 6 k-points): 32 s on 16 vCPUs (AMD EPYC).", "r²SCAN single point, 2 runs (9 atoms): 10 s (48 k-points) and 20 s (200 k-points) on 4 vCPUs (AMD EPYC).", "r²SCAN single point with band energies, 2 runs (9 atoms, 48 k-points): 16 s (bands at 40 k-points) and 22 s (bands at 89 k-points) on 4 vCPUs (AMD EPYC).", "r²SCAN+SOC single point with band energies (9 atoms, 48 k-points, with a search for the band edges over many further k-points): 17 s on 16 vCPUs (AMD EPYC).", "Together these used 18 vCPU-minutes.", "Of these, the runs added for a study of the band edges with spin–orbit coupling (methods run: r²SCAN, r²SCAN+SOC) used 9.1 vCPU-minutes.", "A calculation may also rest on runs that weren't added for it."]}}